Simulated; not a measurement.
{"material": "Cu₁₀Sb₃", "family": "compounds of solder joints and wire bonds", "design": {"compound": "Cu10Sb3", "pad": "Cu", "solder": "Sb"}, "formula": "Cu10Sb3", "started_from": "a structure of the plain compound from a list of calculated crystals, which a learned potential may have relaxed", "space_group_of_that_start": "P6_3/m", "method": "r²SCAN, at 0 K, with the cell and atoms relaxed and without spin–orbit coupling", "check_against_measurements": {"summary": "For plain compounds the change of volume passed its check against diffraction, where differences between two missed by 1.6 percentage points (root mean square, 106 crystals), or 2.1 for those of Fe and Co (19). Differences in the heat missed calorimetry's by 11 kJ for each mole of atoms on 44 crystals, and by 9 on 8 of Fe and Co. Young's modulus was compared with measurements on 15, one of them calculated in another structure, while Fe₃Al, tried later, gave no value. The energy above rivals is unchecked.", "properties": {"change of volume": {"bar": "met", "least_change_taken_as_resolved": "2.2 percentage points"}, "heat of reaction": {"bar": "missed, with an error in a change of 11 kJ for each mole of atoms, against a bar of 8 and 27 for predicting no change", "least_change_taken_as_resolved": "11.1 kJ/mol of atoms"}, "Young's modulus": {"bar": "missed, with an error in a ratio of a factor of 1.33, against a bar of 1.22 and 1.58 for predicting no change", "least_change_taken_as_resolved": "34%"}}}, "warnings": "The compound is in the lowest of the ordered structures that were tried, which isn't always the one that is known, and it may form only when hot or under pressure. Most measured compounds of Cu, Ni, Fe and Co give out more heat than is calculated, so a positive heat needn't mean that one doesn't form. The rivals are the elements and a list of binary compounds, calculated in the same way, with no solid solutions or ternary compounds. Phonons aren't tested.", "volume_change_on_forming_from_the_solid_elements_percent": -11.74, "heat_of_formation_kJ_per_mole_of_atoms": 8.31, "energy_above_its_rivals_kJ_per_mole_of_atoms": 8.31, "rivals_lowest_mixture_by_shares_of_the_atoms": {"Cu": 0.769, "Sb": 0.231}, "largest_move_of_an_atom_on_relaxing_angstrom": 0.01, "largest_strain_of_the_cells_shape_percent": 0.5, "passes_the_test_of_stability": true, "test_of_stability": "On relaxing, no atom moves by over 0.6 Å and the cell's shape strains by at most 12%. The crystal also lies at most 5 kJ for each mole of atoms above its rivals, or, if the compound without additives already lies above its own rivals, at most 5 kJ more than that.", "volume_cubic_angstrom_per_atom": 14.203, "density_g_per_cm3": 9.0, "structure_before_relaxing": {"cell_angstrom": [[10.0765, 0.0, 0.0], [-5.0383, 8.7265, 0.0], [0.0, 0.0, 4.3022]], "symbols": ["Cu", "Cu", "Cu", "Cu", "Cu", "Cu", "Cu", "Cu", "Cu", "Cu", "Cu", "Cu", "Cu", "Cu", "Cu", "Cu", "Cu", "Cu", "Cu", "Cu", "Sb", "Sb", "Sb", "Sb", "Sb", "Sb"], "fractional_positions": [[0.66667, 0.33333, 0.25], [0.33333, 0.66667, 0.75], [0.16671, 0.05078, 0.75], [0.94922, 0.11594, 0.75], [0.88406, 0.83329, 0.75], [0.83329, 0.94922, 0.25], [0.05078, 0.88406, 0.25], [0.11594, 0.16671, 0.25], [0.41761, 0.97647, 0.75], [0.02353, 0.44114, 0.75], [0.55886, 0.58239, 0.75], [0.58239, 0.02353, 0.25], [0.97647, 0.55886, 0.25], [0.44114, 0.41761, 0.25], [0.50379, 0.2951, 0.75], [0.7049, 0.2087, 0.75], [0.7913, 0.49621, 0.75], [0.49621, 0.7049, 0.25], [0.2951, 0.7913, 0.25], [0.2087, 0.50379, 0.25], [0.10685, 0.74439, 0.75], [0.25561, 0.36246, 0.75], [0.63754, 0.89315, 0.75], [0.89315, 0.25561, 0.25], [0.74439, 0.63754, 0.25], [0.36246, 0.10685, 0.25]]}, "structure_after_relaxing": {"cell_angstrom": [[10.0184, 0.0, 0.0], [-5.0092, 8.6762, -0.0], [-0.0, 0.0, 4.2485]], "symbols": ["Cu", "Cu", "Cu", "Cu", "Cu", "Cu", "Cu", "Cu", "Cu", "Cu", "Cu", "Cu", "Cu", "Cu", "Cu", "Cu", "Cu", "Cu", "Cu", "Cu", "Sb", "Sb", "Sb", "Sb", "Sb", "Sb"], "fractional_positions": [[0.66667, 0.33333, 0.25], [0.33333, 0.66667, 0.75], [0.16522, 0.04942, 0.75], [0.95058, 0.11581, 0.75], [0.88419, 0.83478, 0.75], [0.83478, 0.95058, 0.25], [0.04942, 0.88419, 0.25], [0.11581, 0.16522, 0.25], [0.41753, 0.97577, 0.75], [0.02423, 0.44176, 0.75], [0.55824, 0.58247, 0.75], [0.58247, 0.02423, 0.25], [0.97577, 0.55824, 0.25], [0.44176, 0.41753, 0.25], [0.50475, 0.296, 0.75], [0.704, 0.20875, 0.75], [0.79125, 0.49525, 0.75], [0.49525, 0.704, 0.25], [0.296, 0.79125, 0.25], [0.20875, 0.50475, 0.25], [0.10689, 0.74335, 0.75], [0.25665, 0.36353, 0.75], [0.63647, 0.89311, 0.75], [0.89311, 0.25665, 0.25], [0.74335, 0.63647, 0.25], [0.36353, 0.10689, 0.25]]}, "hill_moduli_GPa": {"young": 92.3, "bulk": 114.3, "shear": 33.8}, "elastic_constants_in_the_relaxed_structures_axes_GPa": [[137.6, 88.4, 105.0, -0.0, -0.0, 0.0], [88.4, 137.6, 105.0, -0.0, -0.0, -0.0], [105.0, 105.0, 177.1, -0.0, -0.0, 0.0], [-0.0, -0.0, -0.0, 52.3, 0.0, -0.0], [-0.0, -0.0, -0.0, 0.0, 52.3, 0.0], [0.0, -0.0, 0.0, -0.0, 0.0, 24.6]], "elasticity": "Voigt order xx, yy, zz, yz, xz, xy, with engineering shears, from stresses under strains of about 1% with the atoms relaxed. The moduli are Hill's means for random grains.", "run_times": ["r²SCAN relaxation of the cell, 2 runs (26 atoms): 101 to 154 s each on 16 vCPUs (AMD EPYC).", "r²SCAN relaxation in a strained cell, 4 runs (26 atoms): 171 to 657 s each on 16 vCPUs (AMD EPYC).", "r²SCAN relaxation in a strained cell (26 atoms): 230 s on 60 vCPUs (AMD EPYC).", "r²SCAN bands in the DFT code (26 atoms): 45 s on 16 vCPUs (AMD EPYC)."]}